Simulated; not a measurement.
{"formula": "SrLaAgSeS2", "space_group": "Cmcm", "property": "surface energy and band edges", "of": {"face": "(0 1 0)", "termination": "Sr, with 2 S at 1.32 Å beneath it as cut"}, "method": {"name": "r²SCAN+rVV10 on a slab, with HSE06 for the band edges that are marked so", "program": "dft", "known_error": "In our tests on ten faces, ionisation energies were on average 0.4 eV off in HSE06 and 0.8 in r²SCAN, and up to 1.1 and 1.7 too low (MgO), and seven faces' affinities 0.3 and 0.4 eV off on average, and up to 0.9 and 1.2; the surface energy is untested."}, "notes": ["The band edges are the crystal's own, and leave out the face's states in the gap.", "The cut breaks 8.7 Sr–Se (3.07 Å) bonds per nm², for the two new faces together.", "The slab is bare and stoichiometric. A learned potential (PET-OMat) chose its cut and starting positions, from which r²SCAN+rVV10 relaxed it, with its middle held. A reconstruction may have been missed.", "The remaining notes are on the crystal's structure and ground state.", "r²SCAN+rVV10 puts Cu's and Ag's filled d levels too high, so such a compound's gap is typically 0.6 to 1.1 eV too narrow, and can close."], "structure": {"cell": {"a": 4.162, "b": 13.539, "c": 11.029}, "sites": [["Ag", "4c", 0, 0.4778, 0.25], ["Sr", "4c", 0, 0.7649, 0.25], ["La", "4a", 0, 0, 0], ["Se", "4c", 0, 0.0979, 0.25], ["S", "8f", 0, 0.3621, 0.0721]], "relaxed_in": "r²SCAN+rVV10", "starting_structure": "a calculated one from the Open Quantum Materials Database", "slab": {"atoms": 36, "thickness_A": 20.3, "surface_cell": {"a": 4.16, "b": 11.03, "gamma": 90.0}}}, "values": {"surface_energy_J_per_m2": 0.7, "ionisation_energy_eV": 3.83, "electron_affinity_eV": 1.68, "ionisation_energy_hse06_eV": 4.13, "electron_affinity_hse06_eV": 1.51, "gap_at_face_eV": 1.41, "filled_surface_states_above_valence_top_eV": 0.54, "empty_surface_states_below_conduction_bottom_eV": 0.19, "tensile_surface_stress_averaged_over_directions_N_per_m": -0.5, "outer_atoms_move_out_from_slab_middle_A": {"Sr": -0.48}}, "ground_state": {"method": "r²SCAN+rVV10", "program": "dft", "energy_above_hull_meV_per_atom": 67, "magnetic_order": "none"}, "run_times": {"this_property": ["The learned potential PET-OMat, first guess at the structure, which DFT may not use (12 atoms): 8 s on 4 vCPUs (Intel Xeon).", "The learned potential PET-OMat, screening and relaxations of candidate slabs, 3 runs (at most 128 atoms): from 30 s (1 face) to 9.8 min (15 faces) on 16 vCPUs, summing to 12 min.", "r²SCAN+rVV10 relaxation in a fixed cell, 6 runs (cell with vacuum): from 24 s (24 atoms, 8 k-points, 6 steps) to 50 s (60 atoms, 4 k-points, 8 steps) on 16 vCPUs, summing to 3.8 min.", "r²SCAN+rVV10 single point, 4 runs (10 k-points, cell with vacuum): from 13 s to 48 s (both of those: 36 atoms) on 16 vCPUs, summing to 2.0 min.", "r²SCAN+rVV10 single point, 8 runs: from 20 s (24 atoms, 3 k-points, cell with vacuum) to 1.8 min (24 atoms, 10 k-points, cell with vacuum) on 4 vCPUs, summing to 5.1 min.", "r²SCAN+rVV10 single point with band energies, 3 runs (10 k-points, bands at 21 k-points, cell with vacuum): from 48 s (36 atoms) to 1.8 min (48 atoms) on 16 vCPUs, summing to 4.3 min.", "r²SCAN+rVV10 single point with band energies, 2 runs (12 atoms, bands at 1 k-point): 8 s (24 k-points) and 11 s (48 k-points) on 4 vCPUs (AMD EPYC).", "HSE06 single point with band energies (12 atoms, 48 k-points, bands at 1 k-point): 43 s on 16 vCPUs (AMD EPYC).", "HSE06 single point, 3 runs (cell with vacuum): from 20 s (24 atoms, 3 k-points) to 56 s (36 atoms, 3 k-points) on 16 vCPUs (AMD EPYC), summing to 1.9 min.", "Together these used 6.8 vCPU-hours.", "These runs were for 3 cuts of its faces together."]}}